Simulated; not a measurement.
{"formula": "K2BeH4", "space_group": "Pnma", "property": "refractive index and optical absorption", "method": {"name": "r²SCAN by independent particles, moved to HSE06's gap, without excitons, local fields, phonons or spin–orbit coupling", "program": "dft", "known_error": "In our tests on 54 crystals with direct gaps over 1.2 eV, it missed the refractive index measured below the gap by 3% on average, while Abbe numbers were about a quarter too high, and absorption near the edge was often only half the measured."}, "notes": ["Coordinates of k are in the reciprocal axes of the conventional cell.", "The remaining notes are on the crystal's structure and ground state.", "The gap in r²SCAN is typically 20 to 30% too narrow, by our tests."], "caution": "The crystal's structure or ground state is in some doubt; see the notes after the results.", "values": {"refractive_index_at_long_wavelengths": 1.62, "electronic_permittivity": 2.62, "refractive_index_at_589_nm": 1.65, "refractive_index_at_589_nm_by_polarisation": {"along a": 1.64, "along b": 1.65, "along c": 1.65}, "birefringence_at_long_wavelengths": 0.002, "birefringence_at_589_nm": 0.002, "abbe_number": 32, "onset_of_direct_absorption_at_1_per_μm_eV": 6.09, "onset_above_band_gap_eV": 0.17, "onset_of_direct_absorption_at_10_per_μm_eV": 6.41, "direct_absorption_at_589_nm_per_μm": 0, "efficiency_of_an_ideal_solar_cell_0.5_μm_thick_by_direct_absorption_percent": 0.0}, "structure": {"cell": {"a": 7.524, "b": 5.524, "c": 9.677}, "sites": [["K", "4c", 0.0157, 0.25, 0.183], ["K", "4c", 0.3441, 0.25, 0.9032], ["Be", "4c", 0.2559, 0.25, 0.5833], ["H", "4c", 0.1949, 0.25, 0.4402], ["H", "4c", 0.4486, 0.25, 0.5932], ["H", "8d", 0.186, 0.0358, 0.6511]], "relaxed_in": "r²SCAN", "starting_structure": "a guess, made by putting other elements into another crystal's structure, and relaxing or resizing it with learned potentials"}, "ground_state": {"method": "r²SCAN", "program": "dft", "energy_above_hull_meV_per_atom": 0, "magnetic_order": "none"}, "notes_on_the_results": {"notes": ["Every transition is moved up by 0.64 eV, which makes the least direct gap 5.97 eV, as in HSE06. The band gap in HSE06 is 5.92 eV, and without phonons nothing is absorbed between the two.", "The transition across r²SCAN's least direct gap, at a point near k = (0, 0.33, 0), is forbidden or nearly so: its Kane energy 2|p|²/m is under 0.01 eV. The first transition at that point whose mean Kane energy is 1 eV or more lies 0.43 eV higher.", "Some polarisation reaches 1 per μm at 6.08 eV, and at 6.28 eV all of them do, a spread of 0.19 eV. By axis, it is first reached at 6.28 eV along a, 6.08 eV along b and 6.08 eV along c.", "Up to 13 eV, the mean ε₂, smoothed by 0.1 eV, has a peak of 5.6 at 7.8 eV.", "The onsets share the error of HSE06's gap. In our tests on crystals other than halides to which it gave 4 to 6 eV, HSE06 missed 14 measured band gaps by 0.4 eV on average, nearly always too narrow, and 28 edges of absorption by as much, either way.", "The remaining notes are on the crystal's structure and ground state.", "Learned potentials relaxed some other structures of this formula and put them higher, and DFT didn't calculate them, so one may still be lower."]}, "run_times": {"this_property": ["HSE06 single point with band energies (28 atoms, 18 k-points, bands at 8 k-points): 12 s on 16 vCPUs (AMD EPYC).", "r²SCAN single point with independent-particle optics (28 atoms, 54 k-points, 134 bands, k·p interpolation between the k-points): 60 s on 4 vCPUs (Intel Xeon).", "r²SCAN single point with independent-particle optics (28 atoms, 54 k-points, 1 k-point for the optics, 54 empty bands): 24 s on 4 vCPUs (Intel Xeon).", "Together these used 8.8 vCPU-minutes."]}}